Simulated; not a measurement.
{"step": "TiI4* + AlCl2* → AlCl2I* + TiI3*", "face": "Al₃Ti(110)", "about": "Part of a network of reactions for the thermal atomic layer deposition of Al3Ti on itself. The slab was cut from the crystal at rev-vdW-DF2's lattice (a = 3.833, c = 8.610 Å), and is 8.1 Å thick, with its lowest 57% of atoms held and Al outermost. In rev-vdW-DF2 it had the lowest surface energy of 23 endings of 9 low-index faces that aren't polar, each in its smallest cell, at chemical potentials midway between those of the film's equilibria with its two neighbouring solids. In rev-vdW-DF2's tests of this slab with Cl, CO and an adatom, a finer k-mesh than the energies' moved an energy of adsorption by up to 0.03 eV (1.9%), a wider cell (where the site was the same) by 0.007 eV (0.5%), and more held layers by 0.07 eV (4.5%), where the percentages are of those energies' mean size.", "method": "Plane-wave PAW DFT in our DFT code. rev-vdW-DF2 made the structures and vibrations, from starts that learned potentials proposed, and r²SCAN+rVV10, optB88-vdW and RPBE are single points on those structures. optB88-vdW is close kin to rev-vdW-DF2, so their agreement shows little, and RPBE has no dispersion, so it binds large fragments too weakly. A star marks what is adsorbed. Each fragment is alone in its cell on a clean face, where a film that grows is crowded and rough. Energies are electronic, with no zero-point energy unless they say so. The slab is Al66Ti18, with its lowest 48 atoms held, in a cell of 1.40 nm² by 25 Å, with a dipole correction. Its k-mesh is 2×2 shifted for structures and 3×3 shifted for energies, which are extrapolated from a Gaussian smearing of 0.2 eV. Each energy had a search for lower electronic states. rev-vdW-DF2's also tested for a magnet, and the other methods have spin only where it found one. Wavenumbers are with the slab held still, so by the reduced mass the stretch of a bond to one of its atoms is too low, by up to about half where that atom is much the lighter. Reactants and products are each at their lowest found, and apart, from runs that aren't among those timed here. For a metal complex that any cycle doses, a whole silane, H2, O2, O3 and N2O, that is only among the forms in which it lands from the gas. Atoms count as bonded within 1.22 times the sum of their covalent radii plus 0.1 Å, and hollows of different stacking aren't told apart.", "search": "The learned potential PET-MAD began 18 scans and 40 guesses with the bonds half made, and refined the lowest, which it also tried at 24 other places. Another learned potential climbed from 32 copies of the lowest tops. DFT tried 2 of the lowest paths, and a lower one may exist. Moves between sites and conformers are taken to be faster than the step. One calculator jumped between all these structures, which is the likely cause of any warning on its trajectory's energy.", "known_errors": ["Against 15 barriers of small molecules on Ru, Rh, Ir and NiAl, derived from measurements (three are those of functionals that match molecular beams, one of them RPBE), the mean absolute error was 0.41 eV (46% of the mean size) in rev-vdW-DF2, 0.50 (55%) in r²SCAN+rVV10, 0.35 (39%) in optB88-vdW and 0.16 (18%) in RPBE. On average rev-vdW-DF2 put the 7 from the gas 0.56 eV (77%) too low, the 5 splittings on the surface 0.29 eV (31%) too low and the 3 recombinations 0.28 eV (22%) too high. In rev-vdW-DF2, 29 differences between them of over 0.2 eV (0.87 on average) were 58% off, and 86% had the right sign. So rev-vdW-DF2 missed our pass mark (0.2 eV and 25%, with differences under 50% off and 85% right in sign). RPBE met it. Trends between faces are barely tested. No measured case had a halogen, a precursor or a large ligand, or was on Mo or a silicide.", "In all 26 whole reactions that were checked against tabulated enthalpies (of metal halides, carbonyls and RuO₄), all four methods put the way from the gaseous precursor to the film too far uphill, by a mean 1.6 to 1.9 eV a molecule (47% to 57% of the mean size). Their spread doesn't show this error, and how it's shared among the steps is unknown.", "A random 162 steps were searched again on PET-MAD alone, about three times as hard and from another seed. In rev-vdW-DF2 its top was over 0.1 eV lower (about 14% of a typical barrier) in 24, and that much higher in 11. Only 10 of the lower ones were converged saddles that lead to the products, and those were at most 0.5 eV lower.", "As a test of the program alone, VASP made r²SCAN+rVV10 single points on the same structures for 1099 steps of smaller fragments without spin. Its barriers differed from our DFT code's by a mean 0.004 eV (0.6% of their mean size), and by at most 0.03."], "outcome": "The top is a saddle that was converged on DFT's forces, with a negative curvature along its mode. DFT relaxations from its two sides gave the structures before and after it. Those could stop at 0.05 eV/Å, so either may be a shelf and no true minimum.", "top_above_the_reactants_eV": {"rev-vdW-DF2": 0.21, "r²SCAN+rVV10": 0.23, "optB88-vdW": 0.22, "RPBE": 0.42, "range": "0.21 eV, 78% of their mean size (0.02 eV without RPBE)"}, "reaction_energy_eV": {"rev-vdW-DF2": -0.16, "r²SCAN+rVV10": -0.12, "optB88-vdW": -0.16, "RPBE": -0.18, "range": "0.06 eV, 39% of their mean size (0.04 eV without RPBE)", "signs": "agree"}, "rates": {"about": "By transition-state theory, at kT/h over the highest in free energy of the top and the two sides, with no tunnelling, diffusion or count of equivalent paths. Where two fragments meet, a constant is per site, and is to be multiplied by both coverages. The adsorbate's atoms vibrate harmonically on a rigid slab, with imaginary modes and those under 50 cm⁻¹ raised to that, which understates the entropy of what is loosely bound.", "°C": [200, 300, 400], "forward": {"rev-vdW-DF2_zero_point_change_to_the_top_eV": -0.01, "rev-vdW-DF2_prefactor_over_the_top_at_300_°C_per_s": "1.3e+12", "log10_rate_constant_per_s": {"rev-vdW-DF2": [10.0, 10.3, 10.6], "r²SCAN+rVV10": [9.7, 10.2, 10.5], "optB88-vdW": [9.8, 10.2, 10.5], "RPBE": [7.8, 8.5, 9.1], "range": [2.2, 1.8, 1.5], "range_without_RPBE": [0.3, 0.1, 0.1]}}, "backward": {"rev-vdW-DF2_zero_point_change_to_the_top_eV": -0.01, "rev-vdW-DF2_prefactor_over_the_top_at_300_°C_per_s": "1.5e+12", "log10_rate_constant_per_s": {"rev-vdW-DF2": [8.3, 9.0, 9.4], "r²SCAN+rVV10": [8.5, 9.1, 9.6], "optB88-vdW": [8.2, 8.9, 9.4], "RPBE": [5.9, 7.0, 7.8], "range": [2.6, 2.1, 1.8], "range_without_RPBE": [0.3, 0.2, 0.2]}}}, "in_rev-vdW-DF2": {"apart": {"TiI4*": "Ti to 4 Al and 1 Ti; I to 1 Al (×4)", "AlCl2*": "Al to 4 Al and 1 Ti; Cl to 1 Al", "AlCl2I*": "Al to 4 Al and 1 Ti; Cl to 1 Al (×2)", "TiI3*": "Ti to 4 Al and 1 Ti; I to 1 Al (×2); I to 2 Al"}, "along_the_path": {"before": {"eV_against_the_top_on_the_structures_mesh": -0.22, "parting_Ti1–I4_Å": 2.85, "forming_I4–Al6_Å": 3.26, "bonded": "Ti to 4 Al and 1 Ti; I to 1 Al (×4); Al to 4 Al and 1 Ti; Cl to 1 Al"}, "top": {"eV_against_the_top_on_the_structures_mesh": 0.0, "parting_Ti1–I4_Å": 3.02, "forming_I4–Al6_Å": 2.95, "bonded": "Ti to 4 Al and 1 Ti; I to 2 Al; I to 1 Al (×3); Al to 4 Al and 1 Ti; Cl to 1 Al"}, "after": {"eV_against_the_top_on_the_structures_mesh": -0.29, "parting_Ti1–I4_Å": 5.86, "forming_I4–Al6_Å": 2.7, "bonded": "Ti to 4 Al and 1 Ti; I to 1 Al (×4); Al to 4 Al and 1 Ti; Cl to 1 Al (×2)"}}, "at_the_top": {"bonds_to_the_slab_Å": {"Ti1–Ti(s)": [2.81], "Ti1–Al(s)": [2.9, 3.0, 3.02, 3.1], "I2–Al(s)": [2.87, 2.98], "I3–Al(s)": [2.84], "I4–Al(s)": [2.92], "I5–Al(s)": [2.72], "Al6–Ti(s)": [2.65], "Al6–Al(s)": [2.82, 2.9, 2.93, 3.12], "Cl8–Al(s)": [2.41]}, "own_bonds_Å": {"Ti1–I2": 2.96, "Ti1–I3": 2.81, "Ti1–I4": 3.02, "Ti1–I5": 2.88, "I4–Al6": 2.95, "Al6–Cl7": 2.21, "Al6–Cl8": 2.35}, "bader_charge_e": -1.99, "bader_charges_e": {"Ti1": 1.07, "I2": -0.61, "I3": -0.6, "I4": -0.63, "I5": -0.62, "Al6": 1.08, "Cl7": -0.82, "Cl8": -0.87}, "work_function_eV": {"clean": 4.3, "with_it": 4.73}, "d_band_centre_of_the_bonded_atoms_when_clean_eV": 1.23, "moment_of_the_cell_μB": 0.7, "largest_move_of_a_slab_atom_Å": 0.13, "wavenumbers_cm-1": "20i 20 28 35 43 55 62 71 72 76 81 84 89 98 109 137 140 154 175 180 196 198 305 421", "structure_Å": "Ti1 0.00 0.00 1.59; I2 -2.44 1.43 2.48; I3 2.29 -1.25 2.63; I4 1.09 2.52 2.87; I5 -1.41 -2.21 2.79; Al6 3.10 4.11 1.40; Cl7 3.42 5.80 2.79; Cl8 4.61 2.59 2.35; Ti(s) 0.15 -0.10 -1.21; Al(s) -1.23 -2.30 0.08; Al(s) 1.53 2.06 0.02; Al(s) 1.53 -2.23 0.08; Al(s) -1.20 2.09 -0.02; Al(s) -3.89 2.01 -0.06; Ti(s) 2.87 4.18 -1.24; Al(s) 4.25 6.38 0.02; Al(s) 4.29 1.95 0.05; Al(s) 1.47 6.35 -0.04"}}, "doubts": ["Some of these results are doubtful; see the notes after them."], "notes_on_the_results": {"doubts": ["TiI4* has a moment in r²SCAN+rVV10 that differs from rev-vdW-DF2's by over 2 μB, so that energy may include the slab's own magnetism.", "The top has a moment in r²SCAN+rVV10 that differs from rev-vdW-DF2's by over 2 μB, so that energy may include the slab's own magnetism."]}, "run_times": ["a search for a fragment's poses with the learned potential PET-MAD (89 atoms): 531 s on 16 vCPUs (AMD EPYC).", "a search for a step's saddles with the learned potential PET-MAD (92 atoms): 1,437 s on 16 vCPUs (AMD EPYC).", "rev-vdW-DF2 search for a saddle and its ends in our DFT code, with the learned potential PET-MAD choosing the steps (92 atoms): 814 s on 16 vCPUs (AMD EPYC).", "rev-vdW-DF2 relaxation of a slab in our DFT code (84 atoms): 22 s on 16 vCPUs (AMD EPYC).", "rev-vdW-DF2 single point on a slab in our DFT code, with a search for lower electronic states, 3 runs (84 to 92 atoms): 16 to 228 s each on 16 vCPUs (AMD EPYC).", "r²SCAN+rVV10 single point on a slab in our DFT code, with a search for lower electronic states, 2 runs (84 to 92 atoms): 87 to 1,336 s each on 16 vCPUs (AMD EPYC).", "optB88-vdW single point on a slab in our DFT code, with a search for lower electronic states, 2 runs (84 to 92 atoms): 23 to 139 s each on 16 vCPUs (AMD EPYC).", "RPBE single point on a slab in our DFT code, with a search for lower electronic states, 2 runs (84 to 92 atoms): 21 to 179 s each on 16 vCPUs (AMD EPYC).", "searches for saddles and their ends with a learned potential, and not DFT (92 atoms): 28 s on one shared H100.", "rev-vdW-DF2 force constants of an adsorbate by finite differences in our DFT code, 2 runs (92 atoms): 368 to 490 s each on 16 vCPUs (AMD EPYC)."]}